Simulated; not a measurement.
{"formula": "Ba2CaGa2As4", "space_group": "C2/m", "property": "refractive index and optical absorption", "method": {"name": "r²SCAN+rVV10 by independent particles, moved to HSE06's gap, without excitons, local fields, phonons or spin–orbit coupling", "program": "dft", "known_error": "In our tests on 54 crystals with direct gaps over 1.2 eV, it missed the refractive index measured below the gap by 3% on average, while Abbe numbers were about a quarter too high, and absorption near the edge was often only half the measured."}, "notes": ["Coordinates of k are in the reciprocal axes of the conventional cell."], "caution": "Some of these results are doubtful; see the notes after them.", "values": {"refractive_index_at_long_wavelengths": 3.34, "electronic_permittivity": 11.2, "refractive_index_at_589_nm": 3.75, "refractive_index_at_589_nm_by_polarisation": {"at 13° from c": 3.61, "along b": 3.68, "at 33° from a": 3.95}, "birefringence_at_long_wavelengths": 0.235, "birefringence_at_589_nm": 0.333, "abbe_number": null, "onset_of_direct_absorption_at_1_per_μm_eV": 0.62, "onset_above_band_gap_eV": 0.09, "onset_of_direct_absorption_at_10_per_μm_eV": 1.97, "direct_absorption_at_589_nm_per_μm": 11, "efficiency_of_an_ideal_solar_cell_0.5_μm_thick_by_direct_absorption_percent": 13.5}, "structure": {"cell": {"a": 15.885, "b": 4.15, "c": 7.72, "beta": 109.42}, "sites": [["Ba", "4i", 0.1259, 0, 0.5521], ["Ca", "2a", 0, 0, 0], ["Ga", "4i", 0.3338, 0, 0.023], ["As", "4i", 0.2106, 0, 0.1816], ["As", "4i", 0.4784, 0, 0.255]], "relaxed_in": "r²SCAN+rVV10", "starting_structure": "a calculated one from the Alexandria database"}, "ground_state": {"method": "r²SCAN+rVV10", "program": "dft", "energy_above_hull_meV_per_atom": 6, "magnetic_order": "none"}, "notes_on_the_results": {"notes": ["Every transition is moved up by 0.32 eV, which makes the least direct gap 0.60 eV, as in HSE06. The band gap in HSE06 is 0.52 eV, and without phonons nothing is absorbed between the two.", "The transition across r²SCAN+rVV10's least direct gap, at the zone-boundary point k = (1, 0, −0.5), is weak: its Kane energy 2|p|²/m is 0.52 eV, as a mean over polarisations. The first transition at that point whose mean Kane energy is 1 eV or more lies 1.62 eV higher.", "Some polarisation reaches 1 per μm at 0.60 eV, and at 1.47 eV all of them do, a spread of 0.87 eV. The first polarisation lies along b and the last at 6° from a, 90° apart.", "Up to 8 eV, the mean ε₂, smoothed, has peaks of 1.5 at 0.8 eV and 15 at 4.3 eV.", "Light of 589 nm lies above the direct gap, so the index there is the real part of a complex one, which we haven't tested and which can change fast with the wavelength. The mean index rises by 0.0197 from 656 to 486 nm, for an Abbe number of 139.6, which doesn't count, since the crystal absorbs at or near those wavelengths.", "Sunlight (AM1.5G) offers 66.1 mA/cm² above the band gap of 0.52 eV, of which a film 500 nm thick on a mirror, with no reflection at its front, absorbs 56.7 by direct transitions. With only the radiative loss of a perfect absorber with that gap, a film's efficiency would be 13.5%. That is as uncertain as the absorption near the edge.", "The shift exceeds the gap that it corrects, so the strength of the absorption near the edge is uncertain.", "The onsets share the error of HSE06's gap. In our tests on 27 semiconductors to which it gave under 1 eV, HSE06 missed the measured gap by 0.2 eV on average.", "The remaining notes are on the crystal's structure and ground state.", "In r²SCAN+rVV10, a gap as narrow as this crystal's is often half the real one, or less."]}, "run_times": {"this_property": ["HSE06 single point with band energies, 2 runs (9 atoms, 80 k-points, bands at 5 k-points): 37 to 43 s each on 16 vCPUs (AMD EPYC).", "r²SCAN+rVV10 single point with independent-particle optics, 2 runs (9 atoms, 144 k-points): 33 s (1 k-point for the optics, 27 empty bands) and 12 min (59 empty bands) on 4 vCPUs (AMD EPYC).", "Together these used 74 vCPU-minutes."]}}